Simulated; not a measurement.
{"formula": "PbCuP2O7", "space_group": "P2_1/c", "property": "lattice thermal conductivity", "of": {"temperature_K": 300}, "method": {"name": "the phonons' Boltzmann equation with three-phonon, four-phonon and isotope scattering but none by spins, and wave-like tunnelling between branches, on forces from r²SCAN", "program": "The DFT code, phono3py 4.13 and FourPhonon 1.3, with our own scripts for the force constants", "known_error": "In our test of r²SCAN near 300 K on 44 crystals that are bonded in three dimensions, it lay typically 13% above single crystals' measured values and 50% above polycrystals', and one in ten was off by a factor of 2. None of those was a metal or a magnet, or held hydrogen."}, "notes": ["The crystal is taken as perfectly ordered, and any mixing of its elements on one kind of site, as in a solid solution, would usually lower the conductivity, and greatly if their masses differ widely.", "The conductivity is a mean over directions, for the perfect lattice as it is at 0 K, whether or not that survives to this temperature.", "The force constants were fitted to the forces in 70 randomly displaced supercells, with Born charges found by perturbation theory with PBEsol+U, on the crystal as relaxed in that, with a U of 7 eV on Cu.", "The forces are those of the antiferromagnetic state that was calculated, at 0 K. Heat that the spins carry is left out, and so is their scattering of phonons. That scattering would lower the lattice's part, above all where the spins are disordered. In our test at 300 K, MnF₂, MnO and MnTe, and NiO and Fe₂O₃ with a U, came out at 0.7 to 1.4 times their measured conductivities, but Cr₂O₃ at 3.4 times.", "The strongest bonds set the cubic forces' share, which says little of a loosely held atom.", "The carriers' medians are weighted by the heat that each mode carries, and that of the free path needn't be the product of the other two. These medians follow whichever modes still carry the heat, so more scattering can raise them.", "The carriers' speed along a direction is only its part that way, and the figures that name no direction are of the mean.", "Branches are counted from the lowest at each wavevector.", "The phonons' mesh has 105 wavevectors, and a listed mode's share of the heat is that of all its equivalent wavevectors together. The modes nearest Γ also stand for the longer waves that the mesh misses, so their shares, and those of the lowest frequencies, depend on the mesh.", "Tunnelling between branches is in the conductivity, and is left out of the shares of the heat and of the medians.", "The heat capacity and the diffusivity too are the vibrations' alone.", "Wavevectors q are in the reciprocal axes of the conventional cell.", "The vibrations are calculated without spin–orbit coupling, which can shift them with such heavy atoms.", "The remaining notes are on the crystal's structure and ground state.", "r²SCAN can choose the wrong magnetic order, or give one to a crystal that really has none."], "caution": "Some of these results are doubtful; see the notes after them.", "structure": {"cell": {"a": 5.431, "b": 8.199, "c": 13.644, "beta": 112.89}, "sites": [["Pb", "4e", 0.0106, 0.1689, 0.2223], ["Cu", "4e", 0.3242, 0.6423, 0.6133], ["P", "4e", 0.3331, 0.1952, 0.0122], ["P", "4e", 0.4048, 0.0357, 0.6602], ["O", "4e", 0.1144, 0.1813, 0.9028], ["O", "4e", 0.1705, 0.0583, 0.6927], ["O", "4e", 0.2803, 0.0954, 0.0975], ["O", "4e", 0.328, 0.1159, 0.5456], ["O", "4e", 0.3412, 0.6213, 0.7632], ["O", "4e", 0.3825, 0.6633, 0.4814], ["O", "4e", 0.4748, 0.6413, 0.1507]], "relaxed_in": "r²SCAN", "starting_structure": "a calculated one from the Materials Project"}, "values": {"conductivity_W_per_m_K": 1.3, "conductivity_by_axis_W_per_m_K": {"a": 0.92, "b": 1.7, "c": 1.4}, "principal_conductivities_W_per_m_K": [0.78, 1.4, 1.7], "isotopically_pure_conductivity_W_per_m_K": 1.3, "conductivity_in_100_nm_grains_W_per_m_K": 1.1, "conductivity_by_axis_within_one_100_nm_grain_W_per_m_K": {"a": 0.78, "b": 1.5, "c": 1.2}, "frequency_below_which_heat_is_carried_in_100_nm_grains_cm-1": {"50%": 48, "90%": 301}, "percent_of_heat_by_the_lowest_three_branches_in_100_nm_grains": 48, "lattice_thermal_diffusivity_mm2_per_s": 0.59, "isochoric_heat_capacity_MJ_per_m3_K": 2.2, "heat_carriers": {"median_free_path_nm": 15, "median_speed_km_per_s": 1.9, "median_lifetime_ps": 7.3, "percent_of_heat_capacity_that_carries_half_the_heat": 0.53}, "heat_carriers_along_the_best_direction": {"median_speed_km_per_s": 1.3, "median_lifetime_ps": 4.6, "percent_of_heat_capacity_that_carries_half_the_heat": 0.7}, "heat_carriers_along_the_worst_direction": {"median_speed_km_per_s": 1.1, "median_lifetime_ps": 9.6, "percent_of_heat_capacity_that_carries_half_the_heat": 0.21}, "frequency_below_which_heat_is_carried_cm-1": {"50%": 37, "90%": 249}, "percent_of_heat_by_frequency_cm-1": {"0 to 50": 61, "50 to 100": 13, "100 to 150": 8, "150 to 200": 5, "200 to 250": 3, "250 to 300": 2, "300 to 350": 3, "350 to 400": 2, "over 400": 4}, "percent_of_heat_by_branch": {"1": 25, "2": 26, "3": 6, "4": 3, "5": 4, "6": 1, "7 to 132": 36}, "modes_that_carry_the_most_heat": [{"branch": 2, "at": "q = (0, 0, 1/3)", "equivalent_wavevectors": 2, "frequency_cm-1": 24, "speed_km_per_s": 2.5, "lifetime_ps": 24, "percent_of_heat": 4.8}, {"branch": 2, "at": "q = (0, 1/5, 0)", "equivalent_wavevectors": 2, "frequency_cm-1": 26, "speed_km_per_s": 2.9, "lifetime_ps": 20, "percent_of_heat": 4.7}, {"branch": 1, "at": "q = (0, 1/5, 0)", "equivalent_wavevectors": 2, "frequency_cm-1": 18, "speed_km_per_s": 2.1, "lifetime_ps": 33, "percent_of_heat": 4.1}, {"branch": 1, "at": "q = (0, 0, 1/3)", "equivalent_wavevectors": 2, "frequency_cm-1": 23, "speed_km_per_s": 2.6, "lifetime_ps": 20, "percent_of_heat": 4.1}, {"branch": 1, "at": "q = (0, 1/5, 1/3)", "equivalent_wavevectors": 4, "frequency_cm-1": 30, "speed_km_per_s": 2.3, "lifetime_ps": 15, "percent_of_heat": 3.9}, {"branch": 2, "at": "q = (1/7, 0, 0)", "equivalent_wavevectors": 2, "frequency_cm-1": 25, "speed_km_per_s": 2.6, "lifetime_ps": 19, "percent_of_heat": 3.7}, {"branch": 2, "at": "q = (1/7, 1/5, 0)", "equivalent_wavevectors": 4, "frequency_cm-1": 33, "speed_km_per_s": 2.3, "lifetime_ps": 12, "percent_of_heat": 3.1}, {"branch": 2, "at": "q = (0, 1/5, 1/3)", "equivalent_wavevectors": 4, "frequency_cm-1": 32, "speed_km_per_s": 2.2, "lifetime_ps": 11, "percent_of_heat": 2.7}], "heat_capacity_weighted_anharmonic_linewidth_percent_of_frequency": 3.0, "cubic_forces_at_classical_thermal_displacements_percent_of_harmonic": 14, "four_phonon_percent_of_heat_carrying_phonons_scattering": 11, "tunnelling_percent_of_conductivity": 32}, "ground_state": {"method": "r²SCAN", "program": "dft", "energy_above_hull_meV_per_atom": 0, "magnetic_order": "antiferromagnetic"}, "notes_on_the_results": {"notes": ["The direction of the lowest principal value lies 4° from the normal to b and c.", "The conductivity would be 9% higher without four-phonon scattering, and unchanged in the relaxation-time approximation.", "Our own correction for the longest sound waves, which phono3py's mesh samples poorly, gives 13% of the conductivity.", "The grains' walls are taken to scatter every phonon. The conductivity in grains includes 0.43 W/(m K) of tunnelling, which was calculated again with the walls' scattering added to the modes' widths. The values by axis within one grain include tunnelling.", "Tunnelling isn't calculated again for the mean values without four-phonon scattering and with one isotope of each element, but is held at 0.42 W/(m K).", "By the fitted force constants, the lowest optical mode at Γ is 41 cm⁻¹, moving the atoms mostly along b, with 94% of its kinetic energy on Pb; and the lowest mode of the waves that double the cell, at q = (0, 0, 1/2), is 32 cm⁻¹, moving the atoms mostly along b, with 73% of its kinetic energy on Pb and 13% on O. Under 40 cm⁻¹ the fit can be off by tens of cm⁻¹, and can hide a weak instability. A mode can be low because its atoms are heavy, so these shares needn't show which atom is held most loosely.", "A separate calculation of its harmonic spectrum, by frozen waves, found no imaginary mode at its own wavevectors.", "The remaining notes are on the crystal's structure and ground state.", "Without a U, the gap in r²SCAN of a compound with moments on an open d shell can be several times too narrow."]}, "run_times": {"this_property": ["Drawing of randomly displaced supercells: 8 s on 4 vCPUs (AMD EPYC).", "r²SCAN single point, 74 runs (spin-polarised): from 57 s (220 atoms, 2 k-points) to 5.4 min (132 atoms, 2×2×2 k-mesh) on 16 vCPUs (Intel Xeon), summing to 2.7 h.", "PBEsol+U single point, 3 runs (44 atoms, spin-polarised): from 20 s (24 k-points) to 96 s (72 k-points) on 16 vCPUs (Intel Xeon), summing to 2.4 min.", "PBEsol+U search for the lowest filling of the orbitals (44 atoms, 6 k-points, spin-polarised, light settings): 64 s on 4 vCPUs (Intel Xeon).", "PBEsol+U relaxation (44 atoms, 24 k-points, spin-polarised, 7 steps): 57 s on 16 vCPUs (Intel Xeon).", "PBEsol+U single point with band energies, 3 runs (44 atoms, 72 k-points, spin-polarised): from 72 s (bands at 24 k-points) to 2.3 min (bands at 71 k-points) on 16 vCPUs (Intel Xeon), summing to 5.5 min.", "PBEsol+U DFPT permittivity and Born charges with their ground state (44 atoms, 30 k-points, further k-points of its own for the field's response, spin-polarised): 7.0 min on 16 vCPUs (Intel Xeon).", "phono3py and FourPhonon, phonon Boltzmann transport with three-phonon scattering and randomly sampled four-phonon processes, after a fit of force constants to given forces (44 atoms, 105 three-phonon q-points): 17 min on 16 vCPUs (AMD EPYC).", "Together these used 53 vCPU-hours."]}}